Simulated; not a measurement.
{"series": "The ions of ZrCl₂₋ₙ(OMe)ₙ, in the gas", "what_changes": "the number of Cl ligands that OMe replaces, n", "about": "These values are gathered from the members' own records, and the series may have further members that aren't given here. A pair of members is compared in the methods that have both. The methods disagree on it if two put it in opposite orders, each by more than any stated margin, and it's otherwise too close to tell if one is within that margin. Signs are counted likewise. A percentage is null where the mean size is within the margin. Agreement between methods doesn't show that they're right.", "quantities": [{"quantity": "the vertical ionisation energy, in eV", "methods_and_checks": ["Single points in PySCF, in a triple-zeta basis with diffuse functions (quadruple zeta for CCSD(T)), on ωB97X-D3(BJ) structures, with a shared spin–orbit shift and, unless the value is vertical, zero-point energy. A member may never have been made. The check that follows covers only the members that are marked as within it. On 24 measured vertical ionisation energies of transition metals' compounds (d⁰ and d¹⁰ halides and oxides, metallocenes and two carbonyls), ωB97M-V is off by a mean of 0.22 eV (2.3%), which passes the limit of 5% that was set beforehand, as do its trends."], "members": [{"member": "ZrCl2", "note": "It's within the check. The lowest state of ZrCl2⁺ at the neutral's structure differs from the neutral's by more than one electron's orbital, so a spectrum's first strong band may be another's.", "ωB97M-V": 7.42, "PBE0-D3(BJ)": 7.54, "r²SCAN-D4": 7.58, "B2GP-PLYP-D3(BJ)": 7.51, "CCSD(T)": 7.57}, {"member": "ZrCl(OMe)", "note": "The lowest state of ZrCl(OMe)⁺ at the neutral's structure differs from the neutral's by more than one electron's orbital, so a spectrum's first strong band may be another's. The singlet of ZrCl(OMe) lies too close to its triplet to be sure of its spin.", "ωB97M-V": 6.68, "PBE0-D3(BJ)": 6.81, "r²SCAN-D4": 6.84, "B2GP-PLYP-D3(BJ)": 6.76, "CCSD(T)": 6.84}, {"member": "Zr(OMe)2", "note": "The methods disagree on the spin of Zr(OMe)2: the triplet is lower in PBE0-D3(BJ) and r²SCAN-D4, by up to 0.05 eV. The relaxed Zr(OMe)2 is taken as the singlet in every method. In ωB97M-V, Zr(OMe)2 is a mixture of spins (⟨S²⟩ is 0.52, against 0.00 for a pure singlet), and no energy is corrected for that.", "ωB97M-V": 5.98, "PBE0-D3(BJ)": 5.9, "r²SCAN-D4": 5.86, "B2GP-PLYP-D3(BJ)": 5.9, "CCSD(T)": 6.04}], "agreement": {"margin": 0.05, "all methods": {"on_each_member's_sign": {"agree": 3, "disagree": 0}, "on_each_pair's_order": {"agree": 3, "disagree": 0}}, "PBE0-D3(BJ) against ωB97M-V": {"on_each_member's_sign": {"agree": 3, "disagree": 0}, "on_each_pair's_order": {"agree": 3, "disagree": 0}, "mean_difference": 0.0567, "mean_absolute_difference_as_percent_of_the_mean_size": 1.6, "mean_absolute_difference_in_changes_between_members_as_percent_of_their_mean_size": 14.6}, "r²SCAN-D4 against ωB97M-V": {"on_each_member's_sign": {"agree": 3, "disagree": 0}, "on_each_pair's_order": {"agree": 3, "disagree": 0}, "mean_difference": 0.0667, "mean_absolute_difference_as_percent_of_the_mean_size": 2.2, "mean_absolute_difference_in_changes_between_members_as_percent_of_their_mean_size": 19.4}, "B2GP-PLYP-D3(BJ) against ωB97M-V": {"on_each_member's_sign": {"agree": 3, "disagree": 0}, "on_each_pair's_order": {"agree": 3, "disagree": 0}, "mean_difference": 0.03, "mean_absolute_difference_as_percent_of_the_mean_size": 1.2, "mean_absolute_difference_in_changes_between_members_as_percent_of_their_mean_size": 11.8}, "CCSD(T) against ωB97M-V": {"on_each_member's_sign": {"agree": 3, "disagree": 0}, "on_each_pair's_order": {"agree": 3, "disagree": 0}, "mean_difference": 0.123, "mean_absolute_difference_as_percent_of_the_mean_size": 1.8, "mean_absolute_difference_in_changes_between_members_as_percent_of_their_mean_size": 6.9}}}, {"quantity": "the adiabatic ionisation energy, in eV", "methods_and_checks": ["Single points in PySCF, in a triple-zeta basis with diffuse functions (quadruple zeta for CCSD(T)), on ωB97X-D3(BJ) structures, with a shared spin–orbit shift and, unless the value is vertical, zero-point energy. A member may never have been made. Each ion has the lowest form that any start reached. Other isomers weren't searched for, and may lie lower. The check that follows covers only the members that are marked as within it. On 23 measured adiabatic ionisation energies of transition metals' compounds (small oxides, carbonyls, Cp compounds and three monofluorides), ωB97M-V is off by a mean of 0.22 eV (2.9%), which passes the limit of 5% that was set beforehand, as do its trends."], "members": [{"member": "ZrCl2", "ωB97M-V": 7.2, "PBE0-D3(BJ)": 7.22, "r²SCAN-D4": 7.2, "B2GP-PLYP-D3(BJ)": 7.23, "CCSD(T)": 7.26}, {"member": "ZrCl(OMe)", "note": "The singlet of ZrCl(OMe) lies too close to its triplet to be sure of its spin.", "ωB97M-V": 6.4, "PBE0-D3(BJ)": 6.44, "r²SCAN-D4": 6.41, "B2GP-PLYP-D3(BJ)": 6.41, "CCSD(T)": 6.45}, {"member": "Zr(OMe)2", "note": "The methods disagree on the spin of Zr(OMe)2: the triplet is lower in PBE0-D3(BJ) and r²SCAN-D4, by up to 0.05 eV. The relaxed Zr(OMe)2 is taken as the singlet in every method. In ωB97M-V, Zr(OMe)2 is a mixture of spins (⟨S²⟩ is 0.52, against 0.00 for a pure singlet), and no energy is corrected for that.", "ωB97M-V": 5.78, "PBE0-D3(BJ)": 5.68, "r²SCAN-D4": 5.64, "B2GP-PLYP-D3(BJ)": 5.66, "CCSD(T)": 5.81}], "agreement": {"margin": 0.05, "all methods": {"on_each_member's_sign": {"agree": 3, "disagree": 0}, "on_each_pair's_order": {"agree": 3, "disagree": 0}}, "PBE0-D3(BJ) against ωB97M-V": {"on_each_member's_sign": {"agree": 3, "disagree": 0}, "on_each_pair's_order": {"agree": 3, "disagree": 0}, "mean_difference": -0.0133, "mean_absolute_difference_as_percent_of_the_mean_size": 0.8, "mean_absolute_difference_in_changes_between_members_as_percent_of_their_mean_size": 9.9}, "r²SCAN-D4 against ωB97M-V": {"on_each_member's_sign": {"agree": 3, "disagree": 0}, "on_each_pair's_order": {"agree": 3, "disagree": 0}, "mean_difference": -0.0433, "mean_absolute_difference_as_percent_of_the_mean_size": 0.8, "mean_absolute_difference_in_changes_between_members_as_percent_of_their_mean_size": 10.6}, "B2GP-PLYP-D3(BJ) against ωB97M-V": {"on_each_member's_sign": {"agree": 3, "disagree": 0}, "on_each_pair's_order": {"agree": 3, "disagree": 0}, "mean_difference": -0.0267, "mean_absolute_difference_as_percent_of_the_mean_size": 0.8, "mean_absolute_difference_in_changes_between_members_as_percent_of_their_mean_size": 10.6}, "CCSD(T) against ωB97M-V": {"on_each_member's_sign": {"agree": 3, "disagree": 0}, "on_each_pair's_order": {"agree": 3, "disagree": 0}, "mean_difference": 0.0467, "mean_absolute_difference_as_percent_of_the_mean_size": 0.7, "mean_absolute_difference_in_changes_between_members_as_percent_of_their_mean_size": 2.1}}}, {"quantity": "the adiabatic electron affinity, in eV", "methods_and_checks": ["Single points in PySCF, in a triple-zeta basis with diffuse functions (quadruple zeta for CCSD(T)), on ωB97X-D3(BJ) structures, with a shared spin–orbit shift and, unless the value is vertical, zero-point energy. A member may never have been made. Each ion has the lowest form that any start reached. Other isomers weren't searched for, and may lie lower. The check that follows covers only the members that are marked as within it. On 36 measured adiabatic electron affinities of transition metals' compounds (mostly oxides and carbonyls, with only two halides), ωB97M-V is off by a mean of 0.20 eV (9.8%), which passes the limit of 12% that was set beforehand, as do its trends."], "members": [{"member": "ZrCl2", "ωB97M-V": 1.56, "PBE0-D3(BJ)": 1.27, "r²SCAN-D4": 1.33, "B2GP-PLYP-D3(BJ)": 1.47, "CCSD(T)": 1.58}, {"member": "ZrCl(OMe)", "note": "The singlet of ZrCl(OMe) lies too close to its triplet to be sure of its spin.", "ωB97M-V": 1.12, "PBE0-D3(BJ)": 0.88, "r²SCAN-D4": 0.77, "B2GP-PLYP-D3(BJ)": 1.05, "CCSD(T)": 1.17}, {"member": "Zr(OMe)2", "note": "The methods disagree on the spin of Zr(OMe)2: the triplet is lower in PBE0-D3(BJ) and r²SCAN-D4, by up to 0.05 eV. The relaxed Zr(OMe)2 is taken as the singlet in every method. In ωB97M-V, Zr(OMe)2 is a mixture of spins (⟨S²⟩ is 0.52, against 0.00 for a pure singlet), and no energy is corrected for that.", "ωB97M-V": 0.63, "PBE0-D3(BJ)": 0.57, "r²SCAN-D4": 0.54, "B2GP-PLYP-D3(BJ)": 0.65, "CCSD(T)": 0.69}], "agreement": {"margin": 0.05, "all methods": {"on_each_member's_sign": {"agree": 3, "disagree": 0}, "on_each_pair's_order": {"agree": 3, "disagree": 0}}, "PBE0-D3(BJ) against ωB97M-V": {"on_each_member's_sign": {"agree": 3, "disagree": 0}, "on_each_pair's_order": {"agree": 3, "disagree": 0}, "mean_difference": -0.197, "mean_absolute_difference_as_percent_of_the_mean_size": 17.8, "mean_absolute_difference_in_changes_between_members_as_percent_of_their_mean_size": 24.7}, "r²SCAN-D4 against ωB97M-V": {"on_each_member's_sign": {"agree": 3, "disagree": 0}, "on_each_pair's_order": {"agree": 3, "disagree": 0}, "mean_difference": -0.223, "mean_absolute_difference_as_percent_of_the_mean_size": 20.2, "mean_absolute_difference_in_changes_between_members_as_percent_of_their_mean_size": 28.0}, "B2GP-PLYP-D3(BJ) against ωB97M-V": {"on_each_member's_sign": {"agree": 3, "disagree": 0}, "on_each_pair's_order": {"agree": 3, "disagree": 0}, "mean_difference": -0.0467, "mean_absolute_difference_as_percent_of_the_mean_size": 5.4, "mean_absolute_difference_in_changes_between_members_as_percent_of_their_mean_size": 11.8}, "CCSD(T) against ωB97M-V": {"on_each_member's_sign": {"agree": 3, "disagree": 0}, "on_each_pair's_order": {"agree": 3, "disagree": 0}, "mean_difference": 0.0433, "mean_absolute_difference_as_percent_of_the_mean_size": 3.9, "mean_absolute_difference_in_changes_between_members_as_percent_of_their_mean_size": 4.3}}}, {"quantity": "the peak of the total cross section for ionisation by electrons, in Å²", "methods_and_checks": ["The binary-encounter-Bethe (BEB) model, on PySCF's Hartree–Fock orbitals with its threshold moved to DFT's ionisation energy, or on G₀W₀'s levels from ωB97X-D3(BJ). Both have core potentials beyond Ne. On 1 measured peak cross section of a transition metal's compound, BEB on Hartree–Fock's levels is off by 0.30 Å² (2.0%), but that is too few to judge."], "members": [{"member": "ZrCl2", "BEB on Hartree–Fock's levels": 11.1, "BEB on G₀W₀'s levels": 12.5}, {"member": "ZrCl(OMe)", "note": "The singlet of ZrCl(OMe) lies too close to its triplet to be sure of its spin.", "BEB on Hartree–Fock's levels": 12.4, "BEB on G₀W₀'s levels": 14.1}, {"member": "Zr(OMe)2", "note": "The methods disagree on the spin of Zr(OMe)2: the triplet is lower in PBE0-D3(BJ) and r²SCAN-D4, by up to 0.05 eV. The relaxed Zr(OMe)2 is taken as the singlet in every method. In ωB97M-V, Zr(OMe)2 is a mixture of spins (⟨S²⟩ is 0.52, against 0.00 for a pure singlet), and no energy is corrected for that.", "BEB on Hartree–Fock's levels": 14.2, "BEB on G₀W₀'s levels": 16.0}], "agreement": {"BEB on G₀W₀'s levels against BEB on Hartree–Fock's levels": {"on_each_member's_sign": {"agree": 3, "disagree": 0}, "on_each_pair's_order": {"agree": 3, "disagree": 0}, "mean_difference": 1.63, "mean_absolute_difference_as_percent_of_the_mean_size": 13.0, "mean_absolute_difference_in_changes_between_members_as_percent_of_their_mean_size": 12.9}}}, {"quantity": "the mean static electronic polarisability, in Å³", "methods_and_checks": ["ωB97M-V without its VV10 term, in PySCF, with all electrons in x2c-TZVPPall and diffuse functions. The polarisability is the electronic part alone, from the dipole in small static fields. The check that follows covers only the members that are marked as within it. On 16 measured polarisabilities (of hydrides, halides, three metallocenes and OsO4), ωB97M-V is off by a mean of 0.31 Å³ (3.6%), which passes the limit of 6% that was set beforehand, as do its trends."], "members": [{"member": "ZrCl2", "ωB97M-V": 13.9}, {"member": "ZrCl(OMe)", "note": "The singlet of ZrCl(OMe) lies too close to its triplet to be sure of its spin.", "ωB97M-V": 15.9}, {"member": "Zr(OMe)2", "note": "The methods disagree on the spin of Zr(OMe)2: the triplet is lower in PBE0-D3(BJ) and r²SCAN-D4, by up to 0.05 eV. The relaxed Zr(OMe)2 is taken as the singlet in every method. In ωB97M-V, Zr(OMe)2 is a mixture of spins (⟨S²⟩ is 0.52, against 0.00 for a pure singlet), and no energy is corrected for that.", "ωB97M-V": 18.2}]}]}